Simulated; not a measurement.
{"formula": "BaRu2Xe5F22", "space_group": "Fmmm", "property": "lattice thermal conductivity", "of": {"temperature_K": 300}, "method": {"name": "the phonons' Boltzmann equation by relaxation times, with three-phonon and isotope scattering but none by spins, and wave-like tunnelling between branches, on forces from r²SCAN", "program": "The DFT code and phono3py 4.13, with our own scripts for the force constants", "known_error": "In our tests near 300 K, some in PBEsol, crystals that were too anharmonic for this method or had imaginary modes came out at 0.3 to 4 times the measured value."}, "notes": ["The crystal is taken as perfectly ordered, and any mixing of its elements on one kind of site, as in a solid solution, would usually lower the conductivity, and greatly if their masses differ widely.", "The forces are those of the ferromagnetic state that was calculated, at 0 K. Heat that the spins carry is left out, and so is their scattering of phonons. That scattering would lower the lattice's part, above all where the spins are disordered. In our test at 300 K, MnF₂, MnO and MnTe, and NiO and Fe₂O₃ with a U, came out at 0.7 to 1.4 times their measured conductivities, but Cr₂O₃ at 3.4 times.", "An element's sites are numbered in the order in which the structure lists them.", "Wavevectors q are in the reciprocal axes of the conventional cell.", "The values leave out spin–orbit coupling.", "The remaining notes are on the crystal's structure and ground state.", "The magnetic orders were compared without spin–orbit coupling, which is strong on Ru, and can change which is lowest.", "r²SCAN can choose the wrong magnetic order, or give one to a crystal that really has none."], "caution": "Some of these results are doubtful; see the notes after them.", "values": {"conductivity_W_per_m_K": null}, "structure": {"cell": {"a": 12.15, "b": 13.731, "c": 13.65}, "sites": [["Ba", "4a", 0, 0, 0], ["Ru", "8d", 0.25, 0, 0.25], ["Xe", "4b", 0, 0, 0.5], ["Xe", "8c", 0, 0.25, 0.25], ["Xe", "8e", 0.25, 0.25, 0], ["F", "8h", 0, 0.3539, 0], ["F", "16m", 0, 0.1784, 0.121], ["F", "16n", 0.1232, 0, 0.1717], ["F", "16o", 0.1857, 0.1149, 0], ["F", "32p", 0.1862, 0.0961, 0.3279]], "relaxed_in": "r²SCAN", "starting_structure": "a calculated one from the Materials Project"}, "ground_state": {"method": "r²SCAN", "program": "dft", "energy_above_hull_meV_per_atom": 0, "magnetic_order": "ferromagnetic", "kind_of_order_is_decided_in_this_method": false}, "notes_on_the_results": {"notes": ["The conductivity isn't settled, since the fitted force constants give imaginary phonons, among them one of 35i cm⁻¹ at the zone-boundary point q = (0, 1, 0) (in the Brillouin zone of Fmmm), moving the atoms mostly along c, with 97% of its kinetic energy on F (72% on F1 and 25% on F5), so the crystal may be unstable at 0 K in this method, though the error from the fit or the k-points can be as large in a soft mode.", "With the imaginary modes simply left out, phono3py gives 1.8 W/(m K) at 300 K, as a mean over directions, with principal values from 0.96 to 2.5. That is by relaxation times and tunnelling, and without four-phonon scattering. It may be far off, and counts as no value. In our test in DFT, five real crystals with modes of up to 110i cm⁻¹ came out at 0.3 to 1.9 times their measured conductivities.", "Its harmonic spectrum, by frozen waves, leaves it unsettled whether any mode is imaginary. The lowest came out at 12i cm⁻¹ at the zone-boundary point q = (1, 0, 0).", "The remaining notes are on the crystal's structure and ground state.", "The magnetic order is undecided, since the lowest states are too close to rank with confidence.", "The gap depends on the order: in r²SCAN and on the same k-points, another state, with opposed spins and no net moment, has a gap that is 0.06 eV wider.", "Without a U, the gap in r²SCAN of a compound with moments on an open d shell can be several times too narrow."]}, "run_times": {"this_property": ["Drawing of randomly displaced supercells: 3 s on 4 vCPUs (Intel Xeon).", "r²SCAN single point, 52 runs (spin-polarised): from 18 s (90 atoms, 2 k-points) to 90 s (150 atoms, 4 k-points) on 16 vCPUs (AMD EPYC), summing to 38 min.", "PBEsol+U single point (30 atoms, 16 k-points, spin-polarised): 25 s on 4 vCPUs (AMD EPYC).", "PBEsol+U relaxation, 2 runs (30 atoms, spin-polarised): 23 s (16 k-points, 8 steps) and 23 s (4×4×4 k-mesh, 2 steps) on 16 vCPUs (AMD EPYC).", "PBEsol+U single point with band energies, 2 runs (30 atoms, 4×4×4 k-mesh, spin-polarised): 31 s (bands at 28 k-points) and 35 s (bands at 48 k-points) on 16 vCPUs (AMD EPYC).", "PBEsol+U DFPT permittivity and Born charges with their ground state (30 atoms, 3×3×3 k-mesh, further k-points of its own for the field's response, spin-polarised): 60 s on 16 vCPUs (AMD EPYC).", "phono3py, harmonic phonons, after a fit of force constants to given forces (30 atoms, 180 q-points): 2.3 min on 16 vCPUs (AMD EPYC).", "phono3py, phonon Boltzmann transport by relaxation times with three-phonon scattering, after a fit of force constants to given forces (30 atoms, 180 q-points): 5.8 min on 16 vCPUs (AMD EPYC).", "Together these used 13 vCPU-hours."]}}